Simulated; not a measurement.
{"material": "amorphous Si₁O₀.₄₄N₁.₀₄ on Si", "family": "amorphous insulators on silicon, germanium and other cubic channels", "design": {"channel": "Si", "host": "Si", "guest": null, "share": 0.4, "nitrogen": 0.7}, "what": "one periodic stack of amorphous Si₁O₀.₄₄N₁.₀₄ and Si(001), with two interfaces", "formula": "N70O29Si147", "method": "A stack is periodic, with two abrupt interfaces on Si(001), and has no native oxide, interlayer, hydrogen or fixed charge. The insulator has just enough extra anions to take the electrons of the faces' cut bonds. The insulator was melted and quenched between the faces by the learned potential PET-MAD, with every mass set to 25 u, under restraints that keep the channel whole, its back bonds free of anions, the anions apart and the film unpolarised. Then r²SCAN relaxed it for up to about eight steps at one k-point, with the channel's inner planes held, and lined up the two sides by the potentials at their atoms. The insulator's edges are medians over 5 cells of the glass alone, which PET-MAD quenched and r²SCAN relaxed. They are from PBE0 with 1/ε∞ of exact exchange, in one snapshot of PET-MAD's zero-point and 300 K vibrations. The channel's edges are HSE06's at r²SCAN's lattice, with the valence edge raised as spin–orbit coupling raises r²SCAN's. The code is our DFT code, but for the channel's lattice and spin–orbit shift and the glass's ε∞, which are VASP's.", "check_against_measurements": {"summary": "This method failed its check, against internal photoemission from one group on 12 channels and photoemission from seven groups on silicon. Between channels, a change in the insulator's conduction edge over the channel's valence edge was 0.68 eV off (root mean square), where 0.5 was allowed and predicting no change gives 0.70. A change of insulator was 0.69 eV off for electrons, against 0.64, and 0.87 for holes, against 0.92. Without silica, both were about twice as far off as predicting no change. Against internal photoemission, the conduction edges of insulators other than silica lay 0.5 eV too low on silicon, on average, and 0.5 eV too high on germanium. Barriers for holes were 0.7 eV too high on average, and Al₂O₃'s and HfO₂'s on silicon 0.9 to 2.3 eV too high. Nine of the alloy channels weren't compared, SiGe among them. The channel's gap, which the barrier for electrons subtracts, is unchecked, as are the density, the permittivity and the bonds.", "properties": {}}, "caveats": ["The potential feels no long-range field, and it sets where the ions near the interface end up, and so the interface's dipole. Melting eight pairs again in r²SCAN moved their mean barriers by up to 0.7 eV, and the standard errors leave that out.", "A stack has a gap if r²SCAN gives it over 0.3 eV at its one k-point. The others are averaged in, and the mean is unsound if they are the majority.", "By our own rule, a cell is partly crystallised if its cations' strongest Bragg peak is over half a perfect crystal's. Glassy ones have 0.15 to 0.4 of it, and some lie between.", "The hybrid's gaps of these glasses can miss those of real films by about 2 eV either way. Silica's is 9.9 eV against a measured 8.9 (Afanas'ev and Stesmans, 2000)."], "against_photoemission": "This very pair wasn't compared. In the check's Si₀.₅₇Hf₀.₄₃O₁.₂₆N₀.₄₉ on Si, the insulator's conduction edge over the channel's valence edge is 0.38 eV above one group's measured value, and the barrier for holes is 0.60 eV above one group's measured value. Nitrogen moves the valence edge, and this design may miss by another amount.", "this_stack": {"electron_barrier_ev": null, "hole_barrier_ev": null, "r2scan_gap_at_one_k_point_ev": 0.118}, "mean_of_all_stacks": {"electron_barrier_ev": null, "hole_barrier_ev": null, "percent_with_a_gap": 20.0}, "partly_crystallised": false, "strongest_bragg_peak_of_the_cations": 0.216, "mean_atom_of_the_channel_faces": {"bonds_to_insulator_anions": 2.0, "bonds_to_insulator_cations": 0.375, "bonds_along_the_face": 0.0, "share_with_under_four_bonds": 0.062}, "largest_force_left_ev_angstrom": 0.219, "quench_ps": 13.8, "structure_from_learned_potential": {"lattice_angstrom": [[10.88, 0.0, 0.0], [0.0, 10.88, 0.0], [0.0, 0.0, 32.386]], "sites_fractional": [["Si", 0.9712, 0.9803, 0.4283], ["Si", 0.297, 0.3087, 0.4319], ["Si", 0.9691, 0.4712, 0.4183], ["Si", 0.2716, 0.7274, 0.4259], ["Si", 0.5438, 0.0642, 0.4346], ["Si", 0.7604, 0.2703, 0.4102], ["Si", 0.4978, 0.4996, 0.3928], ["Si", 0.7654, 0.766, 0.4258], ["Si", 0.1318, 0.3738, 0.3836], ["Si", 0.3813, 0.1369, 0.3897], ["Si", 0.125, 0.8667, 0.3879], ["Si", 0.3646, 0.6407, 0.3674], ["Si", 0.6351, 0.3689, 0.363], ["Si", 0.8814, 0.1197, 0.3792], ["Si", 0.6277, 0.8928, 0.3868], ["Si", 0.8725, 0.6283, 0.3787], ["Si", 0.0069, 0.2497, 0.3384], ["Si", 0.2511, 0.0004, 0.3439], ["Si", 0.0049, 0.7522, 0.3385], ["Si", 0.2419, 0.4967, 0.335], ["Si", 0.4915, 0.2396, 0.3349], ["Si", 0.7505, 0.0004, 0.3376], ["Si", 0.5083, 0.7679, 0.3368], ["Si", 0.7588, 0.5103, 0.332], ["Si", 0.125, 0.125, 0.2939], ["Si", 0.375, 0.375, 0.2939], ["Si", 0.125, 0.625, 0.2939], ["Si", 0.375, 0.875, 0.2939], ["Si", 0.625, 0.125, 0.2939], ["Si", 0.875, 0.375, 0.2939], ["Si", 0.625, 0.625, 0.2939], ["Si", 0.875, 0.875, 0.2939], ["Si", 0.0, 0.0, 0.2519], ["Si", 0.25, 0.25, 0.2519], ["Si", 0.0, 0.5, 0.2519], ["Si", 0.25, 0.75, 0.2519], ["Si", 0.5, 0.0, 0.2519], ["Si", 0.75, 0.25, 0.2519], ["Si", 0.5, 0.5, 0.2519], ["Si", 0.75, 0.75, 0.2519], ["Si", 0.125, 0.375, 0.21], ["Si", 0.375, 0.125, 0.21], ["Si", 0.125, 0.875, 0.21], ["Si", 0.375, 0.625, 0.21], ["Si", 0.625, 0.375, 0.21], ["Si", 0.875, 0.125, 0.21], ["Si", 0.625, 0.875, 0.21], ["Si", 0.875, 0.625, 0.21], ["Si", 0.0, 0.25, 0.168], ["Si", 0.25, 0.0, 0.168], ["Si", 0.0, 0.75, 0.168], ["Si", 0.25, 0.5, 0.168], ["Si", 0.5, 0.25, 0.168], ["Si", 0.75, 0.0, 0.168], ["Si", 0.5, 0.75, 0.168], ["Si", 0.75, 0.5, 0.168], ["Si", 0.125, 0.125, 0.126], ["Si", 0.375, 0.375, 0.126], ["Si", 0.125, 0.625, 0.126], ["Si", 0.375, 0.875, 0.126], ["Si", 0.625, 0.125, 0.126], ["Si", 0.875, 0.375, 0.126], ["Si", 0.625, 0.625, 0.126], ["Si", 0.875, 0.875, 0.126], ["Si", 0.0061, 0.9963, 0.0846], ["Si", 0.2529, 0.2465, 0.084], ["Si", 0.0047, 0.4989, 0.0834], ["Si", 0.2533, 0.742, 0.0824], ["Si", 0.5068, 0.9956, 0.0843], ["Si", 0.743, 0.2539, 0.0845], ["Si", 0.5006, 0.5, 0.0835], ["Si", 0.7499, 0.7483, 0.0851], ["Si", 0.1312, 0.3712, 0.0416], ["Si", 0.3835, 0.1212, 0.0438], ["Si", 0.1312, 0.8711, 0.0412], ["Si", 0.3699, 0.6064, 0.0387], ["Si", 0.6194, 0.3761, 0.0398], ["Si", 0.8725, 0.1239, 0.048], ["Si", 0.6277, 0.8677, 0.0415], ["Si", 0.8728, 0.6241, 0.0438], ["Si", 0.9766, 0.262, 0.0065], ["Si", 0.2769, 0.9844, 0.0015], ["Si", 0.973, 0.7743, 0.0035], ["Si", 0.2599, 0.466, 0.9905], ["Si", 0.4724, 0.2673, 0.9985], ["Si", 0.7725, 0.9893, 0.0045], ["Si", 0.4793, 0.7572, 0.0016], ["Si", 0.767, 0.4833, 0.001], ["N", 0.0503, 0.9613, 0.5478], ["N", 0.8446, 0.5855, 0.5292], ["N", 0.8891, 0.3605, 0.5271], ["N", 0.1393, 0.2097, 0.5335], ["Si", 0.5961, 0.9394, 0.8021], ["Si", 0.8158, 0.5297, 0.9133], ["Si", 0.3963, 0.2619, 0.9254], ["N", 0.5792, 0.9945, 0.7537], ["Si", 0.8908, 0.6844, 0.7085], ["Si", 0.3484, 0.5, 0.4716], ["O", 0.7479, 0.3222, 0.5908], ["Si", 0.8575, 0.8288, 0.6297], ["N", 0.6917, 0.5792, 0.8111], ["O", 0.2124, 0.0806, 0.9677], ["O", 0.8907, 0.2399, 0.6475], ["Si", 0.0952, 0.6155, 0.4933], ["N", 0.13, 0.6731, 0.7985], ["N", 0.2715, 0.0785, 0.767], ["Si", 0.4373, 0.9946, 0.8768], ["N", 0.6078, 0.7182, 0.5466], ["N", 0.8904, 0.9031, 0.9854], ["N", 0.0253, 0.0293, 0.4742], ["Si", 0.1297, 0.7696, 0.7553], ["Si", 0.6153, 0.6225, 0.9223], ["O", 0.2745, 0.532, 0.7026], ["Si", 0.6959, 0.0151, 0.917], ["N", 0.7201, 0.425, 0.668], ["Si", 0.0322, 0.1128, 0.524], ["N", 0.8148, 0.7886, 0.6792], ["N", 0.7457, 0.6575, 0.8902], ["Si", 0.8499, 0.4582, 0.4869], ["N", 0.6781, 0.4428, 0.484], ["N", 0.7162, 0.8672, 0.8268], ["O", 0.7712, 0.1512, 0.789], ["N", 0.1916, 0.5632, 0.9593], ["Si", 0.1725, 0.6159, 0.6804], ["O", 0.4056, 0.0914, 0.7075], ["O", 0.5842, 0.6816, 0.6749], ["O", 0.0698, 0.7655, 0.4932], ["N", 0.5471, 0.5298, 0.8861], ["Si", 0.2284, 0.5351, 0.5773], ["N", 0.4925, 0.0207, 0.4847], ["Si", 0.0019, 0.3843, 0.8135], ["N", 0.9015, 0.9761, 0.619], ["Si", 0.6597, 0.8071, 0.6636], ["O", 0.9515, 0.7263, 0.6108], ["N", 0.8567, 0.3687, 0.4374], ["N", 0.5633, 0.9897, 0.5702], ["O", 0.5904, 0.5891, 0.4194], ["N", 0.5206, 0.7208, 0.9493], ["O", 0.9301, 0.0269, 0.8247], ["N", 0.9724, 0.5068, 0.9197], ["Si", 0.4329, 0.1911, 0.6714], ["N", 0.4699, 0.5787, 0.494], ["O", 0.5203, 0.2195, 0.9516], ["Si", 0.6528, 0.857, 0.5667], ["O", 0.3597, 0.3724, 0.8956], ["O", 0.2772, 0.3942, 0.5688], ["Si", 0.5197, 0.1025, 0.5326], ["Si", 0.2475, 0.1448, 0.859], ["N", 0.6436, 0.2126, 0.5271], ["N", 0.9131, 0.2789, 0.8405], ["N", 0.0053, 0.2179, 0.9541], ["N", 0.97, 0.7444, 0.7504], ["N", 0.4692, 0.9763, 0.8261], ["O", 0.3515, 0.6202, 0.5663], ["Si", 0.9748, 0.6484, 0.7922], ["Si", 0.1761, 0.6071, 0.8434], ["N", 0.8215, 0.9156, 0.9026], ["N", 0.9235, 0.4982, 0.7864], ["Si", 0.6605, 0.2572, 0.7901], ["O", 0.0991, 0.4712, 0.84], ["N", 0.3856, 0.8794, 0.9831], ["N", 0.3073, 0.6078, 0.8652], ["N", 0.3341, 0.8812, 0.898], ["Si", 0.9432, 0.4903, 0.5553], ["Si", 0.0798, 0.6198, 0.9321], ["N", 0.8829, 0.1216, 0.5467], ["N", 0.7185, 0.5516, 0.9563], ["N", 0.7966, 0.8625, 0.5424], ["Si", 0.3999, 0.4935, 0.8692], ["O", 0.2419, 0.9485, 0.4932], ["Si", 0.6399, 0.2942, 0.4837], ["Si", 0.7537, 0.7039, 0.8389], ["Si", 0.7946, 0.2497, 0.5498], ["Si", 0.215, 0.9549, 0.791], ["O", 0.3797, 0.8246, 0.4432], ["N", 0.9279, 0.4747, 0.6089], ["N", 0.2934, 0.3547, 0.4858], ["O", 0.1163, 0.7261, 0.8832], ["O", 0.7045, 0.1137, 0.6235], ["N", 0.7644, 0.598, 0.7269], ["Si", 0.6428, 0.5547, 0.6923], ["N", 0.713, 0.3607, 0.7544], ["N", 0.6399, 0.2007, 0.4423], ["N", 0.9864, 0.5316, 0.467], ["Si", 0.4579, 0.6777, 0.5354], ["Si", 0.5804, 0.0337, 0.622], ["Si", 0.1034, 0.107, 0.9334], ["N", 0.5865, 0.9467, 0.6694], ["N", 0.5074, 0.2139, 0.7819], ["Si", 0.9024, 0.9717, 0.5641], ["Si", 0.7607, 0.7137, 0.523], ["N", 0.374, 0.1346, 0.8912], ["O", 0.1399, 0.1811, 0.8916], ["N", 0.1681, 0.5869, 0.6261], ["Si", 0.8241, 0.3678, 0.631], ["N", 0.5509, 0.954, 0.9117], ["N", 0.234, 0.6129, 0.4644], ["Si", 0.6014, 0.4757, 0.8384], ["N", 0.3599, 0.3177, 0.6684], ["Si", 0.8347, 0.0968, 0.6498], ["O", 0.7141, 0.0608, 0.9643], ["Si", 0.2708, 0.2801, 0.5339], ["Si", 0.6591, 0.0379, 0.7067], ["Si", 0.1796, 0.8771, 0.8858], ["O", 0.1955, 0.7431, 0.7112], ["N", 0.0719, 0.9544, 0.918], ["N", 0.3462, 0.3374, 0.9743], ["N", 0.0962, 0.5523, 0.5442], ["N", 0.0486, 0.2465, 0.7817], ["Si", 0.7771, 0.2691, 0.8682], ["O", 0.9012, 0.7081, 0.8311], ["Si", 0.3804, 0.9026, 0.4865], ["Si", 0.9316, 0.3551, 0.9382], ["N", 0.7132, 0.7, 0.4719], ["Si", 0.9201, 0.1664, 0.8035], ["N", 0.668, 0.3316, 0.8371], ["N", 0.0089, 0.6069, 0.6822], ["O", 0.4, 0.8116, 0.5248], ["Si", 0.3662, 0.4138, 0.7072], ["N", 0.5271, 0.458, 0.7121], ["O", 0.594, 0.2014, 0.6962], ["N", 0.4562, 0.4434, 0.8214], ["Si", 0.6411, 0.3439, 0.7058], ["N", 0.2721, 0.2512, 0.8227], ["N", 0.3057, 0.3422, 0.7537], ["N", 0.9947, 0.7362, 0.952], ["N", 0.8062, 0.0596, 0.6996], ["Si", 0.7714, 0.5038, 0.7688], ["N", 0.7992, 0.3634, 0.9089], ["O", 0.3979, 0.187, 0.541], ["Si", 0.6098, 0.5792, 0.4686], ["Si", 0.2067, 0.2305, 0.7738], ["O", 0.8657, 0.8731, 0.4381], ["N", 0.7039, 0.8187, 0.6143], ["Si", 0.099, 0.9098, 0.5017], ["Si", 0.3963, 0.3223, 0.7973], ["N", 0.8814, 0.3786, 0.9889], ["Si", 0.4382, 0.0877, 0.7565], ["Si", 0.0075, 0.5965, 0.6291], ["O", 0.4619, 0.121, 0.629], ["N", 0.7393, 0.111, 0.8759], ["Si", 0.8139, 0.9792, 0.8532], ["Si", 0.4446, 0.8535, 0.9342], ["N", 0.4038, 0.4284, 0.4274], ["Si", 0.94, 0.8775, 0.9347], ["N", 0.1966, 0.9826, 0.8423]]}, "structure_after_r2scan": {"lattice_angstrom": [[10.88, 0.0, 0.0], [0.0, 10.88, 0.0], [0.0, 0.0, 32.386]], "sites_fractional": [["Si", 0.9673, 0.9825, 0.4265], ["Si", 0.2944, 0.311, 0.4316], ["Si", 0.9644, 0.4726, 0.4179], ["Si", 0.266, 0.7303, 0.4255], ["Si", 0.5397, 0.0676, 0.4347], ["Si", 0.7533, 0.2728, 0.4101], ["Si", 0.4922, 0.5029, 0.392], ["Si", 0.7622, 0.7674, 0.4244], ["Si", 0.1283, 0.3743, 0.3829], ["Si", 0.378, 0.1365, 0.3883], ["Si", 0.122, 0.8684, 0.3868], ["Si", 0.3575, 0.6445, 0.3665], ["Si", 0.6298, 0.3723, 0.3625], ["Si", 0.8764, 0.1227, 0.3785], ["Si", 0.623, 0.8937, 0.3857], ["Si", 0.8697, 0.6295, 0.3776], ["Si", 0.005, 0.2496, 0.3382], ["Si", 0.2503, 0.9996, 0.3431], ["Si", 0.0037, 0.7517, 0.3382], ["Si", 0.2407, 0.4952, 0.335], ["Si", 0.4905, 0.2395, 0.3348], ["Si", 0.7487, 0.0002, 0.3374], ["Si", 0.5075, 0.7663, 0.3369], ["Si", 0.7581, 0.5095, 0.3319], ["Si", 0.125, 0.125, 0.2939], ["Si", 0.375, 0.375, 0.2939], ["Si", 0.125, 0.625, 0.2939], ["Si", 0.375, 0.875, 0.2939], ["Si", 0.625, 0.125, 0.2939], ["Si", 0.875, 0.375, 0.2939], ["Si", 0.625, 0.625, 0.2939], ["Si", 0.875, 0.875, 0.2939], ["Si", 0.0, 0.0, 0.2519], ["Si", 0.25, 0.25, 0.2519], ["Si", 0.0, 0.5, 0.2519], ["Si", 0.25, 0.75, 0.2519], ["Si", 0.5, 0.0, 0.2519], ["Si", 0.75, 0.25, 0.2519], ["Si", 0.5, 0.5, 0.2519], ["Si", 0.75, 0.75, 0.2519], ["Si", 0.125, 0.375, 0.21], ["Si", 0.375, 0.125, 0.21], ["Si", 0.125, 0.875, 0.21], ["Si", 0.375, 0.625, 0.21], ["Si", 0.625, 0.375, 0.21], ["Si", 0.875, 0.125, 0.21], ["Si", 0.625, 0.875, 0.21], ["Si", 0.875, 0.625, 0.21], ["Si", 0.0, 0.25, 0.168], ["Si", 0.25, 0.0, 0.168], ["Si", 0.0, 0.75, 0.168], ["Si", 0.25, 0.5, 0.168], ["Si", 0.5, 0.25, 0.168], ["Si", 0.75, 0.0, 0.168], ["Si", 0.5, 0.75, 0.168], ["Si", 0.75, 0.5, 0.168], ["Si", 0.125, 0.125, 0.126], ["Si", 0.375, 0.375, 0.126], ["Si", 0.125, 0.625, 0.126], ["Si", 0.375, 0.875, 0.126], ["Si", 0.625, 0.125, 0.126], ["Si", 0.875, 0.375, 0.126], ["Si", 0.625, 0.625, 0.126], ["Si", 0.875, 0.875, 0.126], ["Si", 0.0071, 0.994, 0.0846], ["Si", 0.2546, 0.244, 0.0844], ["Si", 0.0047, 0.498, 0.0834], ["Si", 0.2542, 0.7414, 0.0821], ["Si", 0.5081, 0.9939, 0.0841], ["Si", 0.7448, 0.2515, 0.0846], ["Si", 0.5008, 0.5002, 0.0839], ["Si", 0.7512, 0.7473, 0.0842], ["Si", 0.1283, 0.3646, 0.0425], ["Si", 0.3847, 0.1192, 0.0432], ["Si", 0.1318, 0.8704, 0.0403], ["Si", 0.3725, 0.6062, 0.0381], ["Si", 0.6182, 0.3735, 0.0407], ["Si", 0.8699, 0.117, 0.0476], ["Si", 0.6276, 0.866, 0.0399], ["Si", 0.8752, 0.6235, 0.0421], ["Si", 0.9708, 0.2588, 0.0077], ["Si", 0.2758, 0.9856, 0.0007], ["Si", 0.9771, 0.7736, 0.0012], ["Si", 0.2625, 0.4572, 0.9946], ["Si", 0.4764, 0.2632, 0.9982], ["Si", 0.7735, 0.9844, 0.0022], ["Si", 0.4764, 0.7601, 0.9996], ["Si", 0.7611, 0.483, 0.0016], ["N", 0.0413, 0.9677, 0.5458], ["N", 0.8363, 0.59, 0.5271], ["N", 0.8791, 0.3654, 0.5255], ["N", 0.1296, 0.2157, 0.5295], ["Si", 0.5954, 0.9422, 0.8005], ["Si", 0.809, 0.5251, 0.9138], ["Si", 0.3986, 0.266, 0.9253], ["N", 0.5785, 0.0011, 0.7525], ["Si", 0.8811, 0.6899, 0.7077], ["Si", 0.3423, 0.5037, 0.4707], ["O", 0.7371, 0.3296, 0.5891], ["Si", 0.8498, 0.8332, 0.6283], ["N", 0.6858, 0.5836, 0.8099], ["O", 0.211, 0.0826, 0.9676], ["O", 0.8817, 0.2446, 0.6442], ["Si", 0.0872, 0.6199, 0.4923], ["N", 0.13, 0.6686, 0.7928], ["N", 0.2626, 0.0892, 0.7655], ["Si", 0.4371, 0.0034, 0.8743], ["N", 0.5991, 0.7253, 0.5439], ["N", 0.8906, 0.8969, 0.9824], ["N", 0.0174, 0.0326, 0.4722], ["Si", 0.1206, 0.7746, 0.7533], ["Si", 0.6126, 0.6251, 0.9218], ["O", 0.266, 0.5366, 0.6996], ["Si", 0.6963, 0.0137, 0.9148], ["N", 0.7106, 0.4307, 0.6663], ["Si", 0.0218, 0.1181, 0.5222], ["N", 0.8062, 0.7926, 0.6773], ["N", 0.7458, 0.6535, 0.8896], ["Si", 0.8408, 0.4637, 0.4859], ["N", 0.6714, 0.4455, 0.4801], ["N", 0.7145, 0.8688, 0.8253], ["O", 0.7661, 0.1605, 0.7876], ["N", 0.1905, 0.5525, 0.9632], ["Si", 0.1626, 0.6214, 0.6792], ["O", 0.4039, 0.0915, 0.7087], ["O", 0.5757, 0.6856, 0.6721], ["O", 0.0642, 0.7703, 0.4912], ["N", 0.5394, 0.5411, 0.8845], ["Si", 0.2187, 0.5393, 0.5763], ["N", 0.4847, 0.0243, 0.4839], ["Si", 0.9933, 0.3936, 0.8132], ["N", 0.8924, 0.9808, 0.6171], ["Si", 0.6518, 0.8109, 0.6618], ["O", 0.9431, 0.7315, 0.6086], ["N", 0.8522, 0.3718, 0.4352], ["N", 0.5525, 0.9931, 0.5695], ["O", 0.5827, 0.5949, 0.4177], ["N", 0.5193, 0.7266, 0.9475], ["O", 0.9267, 0.0328, 0.8217], ["N", 0.9629, 0.496, 0.9235], ["Si", 0.4258, 0.1924, 0.6728], ["N", 0.4632, 0.5845, 0.492], ["O", 0.524, 0.2206, 0.9507], ["Si", 0.6447, 0.8623, 0.5657], ["O", 0.36, 0.3791, 0.8969], ["O", 0.2673, 0.3982, 0.5673], ["Si", 0.5106, 0.1066, 0.5326], ["Si", 0.2461, 0.1586, 0.8593], ["N", 0.6334, 0.2163, 0.526], ["N", 0.9051, 0.286, 0.8395], ["N", 0.9987, 0.2145, 0.9551], ["N", 0.962, 0.7486, 0.7489], ["N", 0.4671, 0.9884, 0.8225], ["O", 0.3425, 0.6221, 0.564], ["Si", 0.9726, 0.6473, 0.7897], ["Si", 0.1645, 0.6289, 0.8431], ["N", 0.824, 0.9154, 0.8998], ["N", 0.9155, 0.5002, 0.7825], ["Si", 0.6532, 0.2646, 0.7892], ["O", 0.0788, 0.4905, 0.8401], ["N", 0.3823, 0.8815, 0.9806], ["N", 0.29, 0.6088, 0.8678], ["N", 0.3337, 0.8908, 0.8946], ["Si", 0.9338, 0.4946, 0.5541], ["Si", 0.067, 0.5953, 0.9418], ["N", 0.8731, 0.1268, 0.5447], ["N", 0.7114, 0.5493, 0.9561], ["N", 0.7877, 0.8684, 0.5404], ["Si", 0.3906, 0.5009, 0.8694], ["O", 0.2338, 0.9536, 0.4902], ["Si", 0.6253, 0.299, 0.4832], ["Si", 0.7525, 0.7041, 0.8383], ["Si", 0.7849, 0.2551, 0.5489], ["Si", 0.1983, 0.9712, 0.7902], ["O", 0.3738, 0.8279, 0.4421], ["N", 0.918, 0.4805, 0.6072], ["N", 0.2912, 0.3565, 0.4846], ["O", 0.1145, 0.7637, 0.8675], ["O", 0.6954, 0.1178, 0.6207], ["N", 0.7543, 0.6038, 0.7252], ["Si", 0.6337, 0.5604, 0.6909], ["N", 0.7018, 0.3677, 0.7529], ["N", 0.6332, 0.2039, 0.4413], ["N", 0.9774, 0.5387, 0.4653], ["Si", 0.4496, 0.6818, 0.5341], ["Si", 0.5699, 0.039, 0.6216], ["Si", 0.1013, 0.1102, 0.9338], ["N", 0.5804, 0.9508, 0.6678], ["N", 0.5004, 0.2241, 0.7805], ["Si", 0.8934, 0.9772, 0.5628], ["Si", 0.7533, 0.7194, 0.5217], ["N", 0.3769, 0.1447, 0.8892], ["O", 0.142, 0.1908, 0.8936], ["N", 0.158, 0.5921, 0.6243], ["Si", 0.8139, 0.3735, 0.6297], ["N", 0.5506, 0.9559, 0.9083], ["N", 0.2261, 0.6144, 0.4625], ["Si", 0.5938, 0.4823, 0.8378], ["N", 0.3487, 0.3173, 0.6687], ["Si", 0.8252, 0.1022, 0.6477], ["O", 0.7163, 0.0566, 0.9622], ["Si", 0.2616, 0.2835, 0.533], ["Si", 0.652, 0.0418, 0.7056], ["Si", 0.1785, 0.8931, 0.8816], ["O", 0.1856, 0.7499, 0.7086], ["N", 0.0709, 0.9615, 0.916], ["N", 0.3511, 0.336, 0.975], ["N", 0.0876, 0.5558, 0.5424], ["N", 0.0413, 0.2558, 0.7806], ["Si", 0.7686, 0.2709, 0.867], ["O", 0.8986, 0.7063, 0.8288], ["Si", 0.3725, 0.9071, 0.4855], ["Si", 0.9175, 0.3454, 0.9398], ["N", 0.7081, 0.7038, 0.4699], ["Si", 0.9148, 0.175, 0.8023], ["N", 0.66, 0.3373, 0.8364], ["N", 0.9991, 0.613, 0.6805], ["O", 0.3887, 0.8144, 0.5233], ["Si", 0.3561, 0.4177, 0.7065], ["N", 0.5168, 0.4632, 0.709], ["O", 0.5855, 0.2079, 0.6939], ["N", 0.4476, 0.4541, 0.8208], ["Si", 0.6314, 0.3498, 0.7046], ["N", 0.2651, 0.2629, 0.822], ["N", 0.2973, 0.3514, 0.7529], ["N", 0.0045, 0.7347, 0.9488], ["N", 0.7975, 0.0672, 0.6972], ["Si", 0.7626, 0.509, 0.7673], ["N", 0.7902, 0.3604, 0.9087], ["O", 0.3876, 0.19, 0.5397], ["Si", 0.6037, 0.5836, 0.4672], ["Si", 0.1995, 0.2396, 0.7735], ["O", 0.8638, 0.8735, 0.4346], ["N", 0.6966, 0.8206, 0.6125], ["Si", 0.0919, 0.9149, 0.5005], ["Si", 0.3887, 0.3326, 0.7965], ["N", 0.8698, 0.3708, 0.9901], ["Si", 0.4344, 0.0914, 0.7586], ["Si", 0.9978, 0.6022, 0.6278], ["O", 0.4515, 0.1248, 0.6293], ["N", 0.7378, 0.1116, 0.8739], ["Si", 0.8136, 0.9812, 0.8511], ["Si", 0.4416, 0.8581, 0.9314], ["N", 0.3963, 0.4322, 0.4253], ["Si", 0.9437, 0.8767, 0.9317], ["N", 0.1958, 0.0049, 0.8412]]}, "definitions": "The barrier for holes is the channel's valence edge less the insulator's, and that for electrons is the insulator's conduction edge less the channel's. By our own rule, the glass's valence edge passes over one filled level for every 20 anions, which in oxides usually puts it 0.2 to 0.7 eV under the highest, and with nitrogen can put it further. Its conduction edge passes over up to as many empty levels that are spread over fewer than ten atoms.", "notes_on_the_results": {"why_null": "Most of this design's stacks have no gap, so charge can cross their interfaces and pin the line-up. The mean barriers are left null, as are those of each stack with no gap."}, "run_times": ["r²SCAN and HSE06 on the channel's crystal in our DFT code (8 atoms): 26 s on 16 vCPUs (Intel Xeon).", "melt, quench and vibrations of the glass with PET-MAD, 6 runs (129 atoms): 2,822 to 3,154 s each on 4 vCPUs (AMD EPYC).", "r²SCAN relaxation of the glass in our DFT code, 5 runs (129 atoms): 83 to 142 s each on 16 vCPUs (AMD EPYC, Intel Xeon).", "levels of the glass in our DFT code, once with HSE06 and twice with dielectric-dependent PBE0, 5 runs (129 atoms): 141 to 441 s each on 16 vCPUs (AMD EPYC, Intel Xeon).", "r²SCAN relaxation of the glass in our DFT code, with no result: 363 s on 16 vCPUs (Intel Xeon).", "melt and quench of the insulator on the channel with PET-MAD, 10 runs (246 atoms): 837 to 1,538 s each on 16 vCPUs (AMD EPYC, Intel Xeon).", "r²SCAN relaxation of the stack in our DFT code, 10 runs (246 atoms): 117 to 325 s each on 16 vCPUs (AMD EPYC, Intel Xeon)."]}